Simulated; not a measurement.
{"formula": "(H3O)(HF)F", "space_group": "P2_1/c", "property": "spin–orbit splittings at the band edges", "method": {"name": "r²SCAN with spin–orbit coupling", "program": "dft", "known_error": "In our tests on 11 semiconductors with no atom heavier than tellurium, r²SCAN's split-off energies were typically 5% under the measured ones (in Carrier and Wei, arXiv:cond-mat/0403409), while its gaps are usually too narrow, and its spin splittings have had only one test against measurement (Sakano et al., arXiv:1205.3005)."}, "notes": ["The bands, and so the gap, were made self-consistent with spin–orbit coupling, with no atom moved.", "The crystal has an inversion, which with time reversal keeps every level twofold, so no band's spins are split.", "Coordinates of k are in the reciprocal axes of the conventional cell.", "The remaining notes are on the crystal's structure and ground state.", "In a crystal of molecules, the gap in r²SCAN+rVV10 was typically 35 to 45% narrower than by G₀W₀ in our tests."], "structure": {"cell": {"a": 3.266, "b": 5.936, "c": 11.031, "beta": 97.35}, "sites": [["O", "4e", 0.0365, 0.1497, 0.3773], ["H", "4e", 0.111, 0.7054, 0.6544], ["H", "4e", 0.1769, 0.0793, 0.3092], ["H", "4e", 0.2403, 0.1864, 0.45], ["H", "4e", 0.4567, 0.1297, 0.1192], ["F", "4e", 0.3377, -0.0119, 0.2015], ["F", "4e", 0.4371, 0.7329, 0.4425]], "relaxed_in": "r²SCAN+rVV10", "starting_structure": "a measured one, of the deuterated compound, from the Crystallography Open Database"}, "values": {"r²SCAN_gap_without_the_coupling_eV": 8.04, "r²SCAN_gap_with_the_coupling_eV": 8.04, "valence_top_at": "zone-boundary point k = (0.5, 0, 0)", "conduction_bottom_at": "Γ", "valence_spin_splitting_meV": 0, "valence_spin_splitting_coefficient_α_eV_Å": 0, "conduction_spin_splitting_meV": 0, "conduction_spin_splitting_coefficient_α_eV_Å": 0}, "ground_state": {"method": "r²SCAN+rVV10", "program": "dft", "energy_above_hull_meV_per_atom": 0, "magnetic_order": "none"}, "notes_on_the_results": {"notes": ["Without the coupling, neither edge is a threefold level that lies clear of the other bands, so no split-off energy is given.", "The remaining notes are on the crystal's structure and ground state.", "Its volume ends 10% smaller than in the measured structure from which it began. The calculation leaves out thermal and zero-point expansion."]}, "run_times": {"this_property": ["r²SCAN single point (28 atoms, 48 k-points): 8 s on 4 vCPUs (AMD EPYC).", "r²SCAN single point (28 atoms, 192 k-points): 8 s on 16 vCPUs (AMD EPYC).", "r²SCAN single point with band energies (28 atoms, 48 k-points, bands at 102 k-points): 7 s on 16 vCPUs (AMD EPYC).", "r²SCAN single point with band energies (28 atoms, 48 k-points, bands at 10 k-points): 9 s on 4 vCPUs (AMD EPYC).", "r²SCAN+SOC single point with band energies (28 atoms, 48 k-points, with a search for the band edges over many further k-points): 11 s on 16 vCPUs (AMD EPYC).", "Together these used 8.1 vCPU-minutes."]}}